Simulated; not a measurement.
{"formula": "Tl3UGe2Te6", "space_group": "C2/m", "property": "altermagnetism and spin splitting", "method": {"name": "r²SCAN+rVV10", "program": "dft", "known_error": "Its classing of a given order agreed with a second analysis for all 137 antiferromagnets in our tests, so it is as sure as the calculated order and structure."}, "notes": ["These values belong to the calculated collinear order, which may well not be the real one, and another order would have others.", "The values leave out spin–orbit coupling.", "The remaining notes are on the crystal's structure and ground state.", "A partly filled 5f shell has several states in r²SCAN, and a calculation can end in one that is up to 0.1 eV per atom above the lowest, with another gap and another ranking of the magnetic orders.", "The moments on uranium are the spins alone, without the orbital moment, which opposes the spin and is usually as large or larger. The real moments on uranium, and their order, may be quite different, or they may vanish.", "r²SCAN+rVV10 can choose the wrong magnetic order, or give one to a crystal that really has none."], "caution": "The crystal's structure or ground state is in some doubt; see the notes after the results.", "values": {"is_altermagnet": false, "largest_spin_moment_within_a_sphere_μB": 1.77}, "structure": {"cell": {"a": 7.578, "b": 13.116, "c": 8.215, "beta": 107.87}, "sites": [["Tl", "2a", 0, 0, 0], ["Tl", "4g", 0, 0.3332, 0], ["U", "2d", 0, 0.5, 0.5], ["Ge", "4h", 0, 0.1677, 0.5], ["Te", "4i", 0.2384, 0, 0.7098], ["Te", "8j", 0.2346, 0.3337, 0.7064]], "relaxed_in": "r²SCAN+rVV10", "starting_structure": "a calculated one from the Alexandria database"}, "ground_state": {"method": "r²SCAN+rVV10", "program": "dft", "energy_above_hull_meV_per_atom": 41, "magnetic_order": "antiferromagnetic"}, "notes_on_the_results": {"notes": ["In the calculated order, spins are parallel out to 7.58 Å, and opposed in all of the U–U pairs at 8.21 Å and in all at 9.31 Å. The real crystal's pattern can be another.", "It isn't an altermagnet, since a translation takes one spin's atoms to the other's, which makes the two spins' bands the same at every k-point. None of the orders that were searched is one.", "The remaining notes are on the crystal's structure and ground state.", "The ground state's band edges weren't searched for again with spin–orbit coupling, so its gap with that may be too wide.", "In r²SCAN+rVV10, a gap as narrow as this crystal's is often half the real one, or less."]}}